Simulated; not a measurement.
{"formula": "Ba4RhIr2O10", "space_group": "Cmc2_1", "property": "band gap", "method": {"name": "HSE06, without phonons or spin–orbit coupling", "program": "The DFT code (and the DFT code for the ground state's spin–orbit coupling)", "known_error": "In our one test on a magnet of a 4d or 5d metal HSE06's gap was about 2 eV wider than the measured one, and in 44 magnetic insulators of 3d metals it missed by 0.7 eV on average."}, "notes": ["The least direct gap is taken within one spin.", "HSE06 with spin–orbit coupling isn't set up here for magnets.", "Spin–orbit coupling, which is left out, may change this gap.", "An atomic sphere holds only a third to three quarters of a 4d or 5d ion's spin.", "Coordinates of k are in the reciprocal axes of the conventional cell.", "The remaining notes are on the crystal's structure and ground state.", "The ground state's two gaps alone don't show whether spin–orbit coupling has inverted the bands.", "The magnetic orders were compared without spin–orbit coupling, which is strong on Ir, and can change which is lowest.", "r²SCAN can choose the wrong magnetic order, or give one to a crystal that really has none."], "caution": "Some of these results are doubtful; see the notes after them.", "structure": {"cell": {"a": 5.778, "b": 13.245, "c": 13.234}, "sites": [["Ba", "4a", 0, 0.0051, 0], ["Ba", "4a", 0, 0.2113, 0.2392], ["Ba", "4a", 0, 0.2894, 0.5194], ["Ba", "4a", 0, 0.4917, 0.7603], ["Rh", "4a", 0, 0.3724, 0.03], ["Ir", "4a", 0, 0.13, 0.7329], ["Ir", "4a", 0, 0.2495, 0.8807], ["O", "4a", 0, 0.0173, 0.2208], ["O", "4a", 0, 0.2106, 0.0275], ["O", "4a", 0, 0.2896, 0.7319], ["O", "4a", 0, 0.4795, 0.5421], ["O", "8b", 0.229, 0.1365, 0.848], ["O", "8b", 0.2286, 0.3602, 0.9136], ["O", "8b", 0.2456, 0.1427, 0.6329]], "relaxed_in": "r²SCAN", "starting_structure": "a guess, made by putting other elements into another crystal's structure, and relaxing or resizing it with learned potentials"}, "values": {"band_gap_eV": 1.26, "gap_type": "between opposite spins", "valence_top_at": "zone-boundary point k = (0, 0, 0.5)", "conduction_bottom_at": "zone-boundary point k = (0, 1, 0)", "least_direct_gap_eV": 1.3, "least_direct_gap_at": "zone-boundary point k = (0, 1, 0)", "band_gap_with_spin_orbit_eV": null, "sizes_of_the_largest_moments_within_atomic_spheres_μB": {"Ir": 0.57, "O": 0.14}}, "ground_state": {"method": "r²SCAN", "program": "The DFT code, and the DFT code for spin–orbit coupling, in r²SCAN's locally collinear form", "energy_above_hull_meV_per_atom": 0, "band_gap_eV": 0.26, "band_gap_with_spin_orbit_eV": 0.23, "magnetic_order": "ferromagnetic", "kind_of_order_is_decided_in_this_method": false}, "notes_on_the_results": {"notes": ["The valence top is in the majority spin, and the conduction bottom in the other.", "HSE06 can hold up moments and open a false gap in a compound of a 4d or 5d metal that is really a metal, as many ruthenates and molybdates are.", "The remaining notes are on the crystal's structure and ground state.", "The crystal's relaxation began in space group Cc with 34 atoms in the primitive cell, and ended within 0.03 Å of the higher symmetry of space group Cmc2_1.", "The magnetic order is undecided, since the lowest states are too close to rank with confidence.", "The two runs' gaps are 0.23 eV with the coupling and 0.27 eV without it. The gap with the coupling is given as it stands, so its difference from the ground state's own gap includes the change of PAW data. With the coupling, single spins ended up to 67° from their starting order and axis, so its changes include that.", "With spin–orbit coupling, Ir's spin density can point many ways within each atom, and r²SCAN has no unique form for that. The run with it takes the locally collinear form, which follows the spin's direction at each point. The gap and Ir's spin can depend strongly on that choice, and on the code. The projected form, which is the DFT code's default and takes only the spin along one axis, tends to give narrower gaps, and the multicollinear form wider ones. None is known to be the most accurate."]}, "run_times": {"this_property": ["HSE06 single point with band energies, 2 runs (34 atoms, 24 k-points, spin-polarised): 2.2 min (bands at 5 k-points) and 2.3 min (bands at 6 k-points) on 32 vCPUs (AMD EPYC)."]}}